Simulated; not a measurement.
{"property": "capture of carriers at a defect's level", "host": "wurtzite AlN", "formula": "AlN", "space_group": "P6_3mc", "defect": "Ca on a site of Al next to Mg on a site of Al", "symbol": "Ca_Al–Mg_Al", "level": "(-1/-2)", "series": ["Capture at the levels of Ca_Al–Mg_Al in wurtzite AlN", "Capture at the (-1/-2) level of Ca_Al in wurtzite AlN, alone and with a neighbouring defect", "Capture at the (-1/-2) level of Mg_Al in wurtzite AlN, alone and with a neighbouring defect"], "method": "Every value is calculated by DFT, and not measured, in our plane-wave PAW DFT code. Each is under its method's name: the screened hybrid HSE06; DD-r²SCAN, which is r²SCAN with a share of 1/ε∞ = 0.236 of unscreened exact exchange; the middle-range hybrid HISS; or plain r²SCAN, whose gap is too narrow. The cell has 160 sites, on r²SCAN's lattice, with one mean-value k-point and smooth cutoffs centred on 480 eV (HSE06 and HISS) and 510 eV (DD-r²SCAN and r²SCAN). Each charge's start came from a search of many sites, shapes and spins in r²SCAN and HSE06, on an earlier build. HSE06 relaxed those starts. To find two states that a downhill path joins, one charge's structure is then given the other charge and relaxed. Each method relaxed both states at those spins, and followed each along the line through the minima, with closed shells kept unpolarised. Lower electronic states were searched for at both minima's structures, and not at the other points. The points take a looser SCF tolerance than the default, which moved a test's energy by under 0.2 meV. Where the carrier leaves its orbital on the defect, the difference of the two curves is extended as a straight line. Levels have Kumagai and Oba's correction (Phys. Rev. B 89, 195205), and count from that method's own band edges. The ions beyond the cell are added, as a second vibration that a point charge displaces, to the relaxation energies, Huang–Rhys factors, light, barriers and cross-sections. Cross-sections follow Alkauskas, Yan and Van de Walle (Phys. Rev. B 90, 075202), on each method's anharmonic curves. All take HSE06's electron–phonon coupling with the bands within 26 meV of the edge, uncorrected for the cell's charge, and a point charge's Sommerfeld factor at HSE06's harmonic mean mass. That analysis is by our own code. There is no spin–orbit coupling, dispersion term, vibrational entropy or narrowing of the gap by vibrations.", "lab_check": {"result": "This kind missed most of the marks that were set before it was compared with measurements. Only its levels passed. The figures are HSE06's, mostly for Si, Ge and GaN, and no gate oxide or silicon nitride was checked.", "levels": "Passed in HSE06 and DD-r²SCAN, and missed in the other two. 55 of 57 were found, and missed by 0.13 eV on average (10% of the gap), and by up to 0.67. DD-r²SCAN's missed by 0.13, HISS's by 0.18 and r²SCAN's by 0.28. Differences within a host missed by 0.14 eV, which is 90% of their mean size, though those over 0.2 eV had the right sign in 93% of pairs. The only three in oxides (Ga₂O₃ and ZnO) were all about 0.4 eV too shallow (34 to 71% of their depth). HSE06's gaps of GaN and AlN are 8% too narrow, and the other hybrids' 5 to 16% too wide. Oxides' gaps may be further off.", "relaxation_energies": "Missed. 20 were too large by 0.17 eV on average (53% of the measured mean), as an offset and not a factor, and the other hybrids' were larger still. In GaN about 0.07 eV of that comes from how the measured ones are defined. Changes within a host were good to 28%, and those over 0.1 eV had the right sign in 96% of pairs. Ten phonon energies were 37% too low, largely as they leave out the ions beyond the cell.", "light": "Missed. All 16 energies were too low, by 0.45 eV on average (17%; DD-r²SCAN's missed by 12% and HISS's by 11%) and by up to 1.3 in ZnO, though changes over 0.2 eV within a host all had the right sign. Ten widths in GaN were within 11% on average, but their order was unreliable.", "cross_sections": "Missed badly. 30 of 44 got a value. The 16 that release under three times their relaxation energy were off by a median factor of 10, and by up to 10⁵. The other 14 were off by a median factor of about 6,000, and by up to 10¹⁰ or more, nearly all too low, as were all 7 at attractive centres.", "barriers": "Missed. The cross-sections' own had a value for only 11, which missed by 0.02 eV on average, or as much as their size. Of the 16 classical barriers on the curves, 8 were under 0.1 eV, and the rest were 0.12 to 2.3 eV. So a high barrier or a small cross-section here doesn't show that the real capture is slow."}, "known_error": "A random sample, of 69 levels of 25 defects, was repeated in HSE06 in a cell about twice as large, at one k-point. In gaps over 2 eV the levels moved by 0.3% of the gap on average, the relaxation energies by 1.5% of their mean and the barriers by 5% of theirs. In narrower gaps those were 1.3%, 7% and 27%, the last mostly in a few cases. Cross-sections typically moved under twofold, but at worst by over 10⁵ (in Ge). By the later, fuller set of those repeats, about one in nine distances between the minima, and one in seven Huang–Rhys factors, moved by 10% or more. Searching 26 crossings in all coordinates changed their barriers by about 20% of their mean, and lowered 5 by over 0.1 eV. In a small cell, VASP's HSE06 repeated 172 sums of the two relaxation energies to 0.3% of their mean in the wider gaps, and to 0.5% in the narrower. In one more it ended in another electronic state, and was 55% higher. A barrier that rests on an extended curve is rough. Searching 61 defects again, with three times the random moves, found a lower state at 7 of their 183 stable charges (4%).", "definitions": "Q is the mass-weighted distance along the straight line from the higher charge's minimum (x = 0) to the lower's (x = 1). A charge's relaxation energy is its energy at the other's structure above its own minimum. Its phonon energy is from the cell's curvature along Q about that minimum, and its Huang–Rhys factor counts the phonons in its relaxation. A barrier on the curves is the least classical energy at which the two states meet, with the carrier at its band's edge. Tunnelling or a crossing off the line can make a real activation energy far lower, and a repulsive centre's field adds to it. Marcus's is (released − λ)²/4λ, for the mean relaxation energy λ, where the two are within twofold. A capture is inverted if it releases more than the final charge's relaxation energy. Light's energies are vertical ones, between the level and that band's edge. They're given where they lie in the gap and both charges keep the carrier on the defect, and don't show that it glows. A width is at half height, for a Gaussian. It takes one vibration along the line for all those in the cell, and so is narrower than they would give wherever soft and stiff ones both take part. A cross-section is for direct capture by many phonons alone, into one final structure, and is the coefficient over √(3kT/m), with the density-of-states mass. It leaves out capture through excited or hydrogen-like states, other vibrations, Auger capture and light, so a real one can be far larger. The carrier is taken to be in its band, though many oxides trap holes by themselves. A host's atom between the sites, with an empty site beside it, has sometimes just swung aside by about 1 Å, with its bonds whole. A small v is a vacancy.", "notes_with_values_in_HSE06_unless_they_name_another_method": ["Some of these results are doubtful; see the notes after them."], "band_gap_eV": {"HSE06": 5.59, "DD-r²SCAN": 6.65, "HISS": 6.62, "r²SCAN": 4.91}, "level_above_valence_band_eV": {"HSE06": 1.94, "DD-r²SCAN": 2.51, "HISS": 2.43, "r²SCAN": 1.47}, "distance_between_the_minima_u½Å": {"HSE06": 1.62, "DD-r²SCAN": 1.61, "HISS": 1.58, "r²SCAN": 1.57}, "longest_move_of_an_atom_Å": {"HSE06": 0.16, "DD-r²SCAN": 0.16, "HISS": 0.15, "r²SCAN": 0.16}, "part_of_each_relaxation_energy_from_ions_beyond_the_cell_eV": 0.2, "states": [{"charge": -1, "net_spin_μB": 1, "structure_in_HSE06": "One Ca lies on a 4-fold site of Al, with 5 N at 2.18 to 2.89 Å. One Mg lies on a 4-fold site of Al, with 4 N at 1.99 to 2.08 Å. Those two atoms are 3.06 Å apart.", "relaxation_energy_eV": {"HSE06": 0.75, "DD-r²SCAN": 0.83, "HISS": 0.88, "r²SCAN": 0.58}, "phonon_energy_meV": {"HSE06": 43, "DD-r²SCAN": 45, "HISS": 47, "r²SCAN": 39}, "Huang_Rhys_factor": {"HSE06": 15.0, "DD-r²SCAN": 16.0, "HISS": 16.0, "r²SCAN": 11.0}}, {"charge": -2, "net_spin_μB": 0, "structure_in_HSE06": "One Ca lies on a 4-fold site of Al, with 4 N at 2.15 to 2.26 Å. One Mg lies on a 4-fold site of Al, with 4 N at 2.00 to 2.06 Å. Those two atoms are 3.07 Å apart.", "relaxation_energy_eV": {"HSE06": 0.81, "DD-r²SCAN": 0.87, "HISS": 0.9, "r²SCAN": 0.72}, "phonon_energy_meV": {"HSE06": 45, "DD-r²SCAN": 47, "HISS": 49, "r²SCAN": 43}, "Huang_Rhys_factor": {"HSE06": 15.0, "DD-r²SCAN": 16.0, "HISS": 16.0, "r²SCAN": 14.0}}], "electron_capture": {"reaction": "Ca_Al–Mg_Al(-1) + e⁻ → Ca_Al–Mg_Al(-2)", "centre": "repulsive", "energy_released_eV": {"HSE06": 3.66, "DD-r²SCAN": 4.14, "HISS": 4.19, "r²SCAN": 3.43}, "barrier_on_the_curves_eV": {"HSE06": "over 2.5", "DD-r²SCAN": "over 2.5", "HISS": "over 2.5"}, "Marcus's_barrier_eV": {"HSE06": "over 2.5", "DD-r²SCAN": "over 2.5", "HISS": "over 2.5", "r²SCAN": "over 2.5"}, "emitted_light_eV": {"HSE06": 2.84, "DD-r²SCAN": 3.27, "HISS": 3.29, "r²SCAN": 2.71}, "its_width_at_0_K_eV": {"HSE06": 0.53, "DD-r²SCAN": 0.54, "HISS": 0.56, "r²SCAN": 0.51}, "absorbed_light_that_frees_the_carrier_eV": {"HSE06": 4.41, "DD-r²SCAN": 4.97, "HISS": 5.07, "r²SCAN": 4.01}, "doubts_on_the_cross_section": "In HSE06 the capture releases over three times its relaxation energy, where one vibration gives far too little, and other routes usually take over.", "direct_multiphonon_cross_section_at_300_K_cm²": {"HSE06": "under 1e-24", "DD-r²SCAN": "under 1e-24", "HISS": "under 1e-24", "r²SCAN": "under 1e-24"}, "in_HSE06": {"coupling_eV_per_u½Å": 0.021, "coupling_taken_at": "Ca_Al–Mg_Al(-2)", "Sommerfeld_factor_at_300_K": 0.0077}}, "hole_capture": {"reaction": "Ca_Al–Mg_Al(-2) + h⁺ → Ca_Al–Mg_Al(-1)", "centre": "attractive", "energy_released_eV": {"HSE06": 1.94, "DD-r²SCAN": 2.51, "HISS": 2.43, "r²SCAN": 1.47}, "barrier_rests_on_an_extended_curve_in": "HSE06, DD-r²SCAN, HISS and r²SCAN", "Marcus's_barrier_eV": {"HSE06": 0.43, "DD-r²SCAN": 0.81, "HISS": 0.66, "r²SCAN": 0.26}, "emitted_light_eV": {"HSE06": 1.19, "DD-r²SCAN": 1.68, "HISS": 1.55, "r²SCAN": 0.89}, "its_width_at_0_K_eV": {"HSE06": 0.48, "DD-r²SCAN": 0.52, "HISS": 0.55, "r²SCAN": 0.42}, "absorbed_light_that_frees_the_carrier_eV": {"HSE06": 2.75, "DD-r²SCAN": 3.37, "HISS": 3.33, "r²SCAN": 2.2}, "doubts_on_the_cross_section": "With the coupling at Ca_Al–Mg_Al(-2) instead, HSE06 gives 1.7e-17 cm². An attractive centre often captures much faster through its hydrogen-like states.", "direct_multiphonon_cross_section_at_300_K_cm²": {"HSE06": 1.8e-16, "DD-r²SCAN": 5.8e-19, "HISS": 4.7e-18, "r²SCAN": 1.9e-15}, "its_range_among_the_hybrids_in_decades": 2.5, "in_HSE06": {"coupling_eV_per_u½Å": 0.083, "coupling_taken_at": "Ca_Al–Mg_Al(-1)", "Sommerfeld_factor_at_300_K": 32.0, "coefficient_at_300_K_cm³_per_s": 1.7e-09, "cross_section_cm²": {"150 K": 1.6e-16, "450 K": 3.5e-16}, "its_activation_energy_near_300_K_eV": 0.03}}, "agreement_between_methods": {"the_level_lies": {"in the gap's lower half": "HSE06, DD-r²SCAN, HISS and r²SCAN"}, "the_lower_barrier_on_the_curves_is": {"the hole's": "HSE06, DD-r²SCAN, HISS and r²SCAN"}, "the_electron's_capture_is": {"inverted": "HSE06, DD-r²SCAN, HISS and r²SCAN"}, "the_hole's_capture_is": {"inverted": "HSE06, DD-r²SCAN, HISS and r²SCAN"}, "range_of_λ_among_the_hybrids_as_percent_of_its_mean": 13}, "atoms_in_HSE06": {"orbital_that_takes_the_carrier": "By Löwdin's projections at x = 0.5 and one k-point, which can make like atoms differ, it has 68% on N4 (mostly p), and 2% on the half of the atoms that is furthest from the defect.", "bonds_and_near_distances_that_change_most_Å_from_-1_to_-2": ["N4–Mg1 2.083 → 1.996", "N3–Ca1 2.894 → 2.977", "N4–Al2 1.861 → 1.781", "Al1–N4 1.859 → 1.781", "N8–Al1 1.881 → 1.923", "N4–Ca1 2.194 → 2.152"], "columns": "atom | place at x = 0, in Å from the defect's middle | move to x = 1, in Å | moments at x = 0 and 1, in μB | Bader charges likewise", "nearest_atoms": ["Ca1 | -0.76 -0.44 1.25 | -0.09 -0.05 0.07 | 0.07 0.00 | 1.44 1.42", "Mg1 | 0.76 0.44 -1.25 | 0.00 0.00 0.14 | 0.01 0.00 | 1.68 1.68", "N1 | 2.41 -0.56 -1.73 | -0.01 0.00 0.00 | 0.01 0.00 | -2.46 -2.47", "N2 | 0.72 2.38 -1.73 | 0.00 -0.01 0.00 | 0.01 0.00 | -2.46 -2.47", "N3 | -0.96 -0.55 -1.63 | 0.00 0.00 -0.01 | 0.00 0.00 | -2.46 -2.46", "N4 | 1.10 0.64 0.79 | -0.13 -0.07 0.07 | 0.67 0.00 | -1.75 -2.36", "N5 | -2.62 0.56 0.73 | -0.03 0.02 -0.02 | 0.01 0.00 | -2.39 -2.40", "N6 | -0.83 -2.56 0.72 | 0.00 -0.04 -0.02 | 0.01 0.00 | -2.39 -2.40", "N7 | -0.82 -0.47 3.51 | -0.01 -0.01 0.08 | 0.00 0.00 | -2.40 -2.41", "N8 | 2.27 -2.29 0.82 | 0.01 0.00 0.00 | 0.00 0.00 | -2.49 -2.49"]}, "curves_in_HSE06": {"columns": "x | Q in u½Å | the cell's energy in eV above its own minimum, of Ca_Al–Mg_Al(-1) | of Ca_Al–Mg_Al(-2). Brackets mark a point that the curve leaves out, as one charge's electrons are changing their state there or before it, and a dash one that wasn't obtained.", "points": ["-2.16 | -3.51 | 2.588 | 5.585", "-1.57 | -2.55 | 1.392 | 3.806", "-1.02 | -1.66 | 0.596 | 2.414", "-0.50 | -0.80 | 0.141 | 1.349", "0.00 | 0.00 | 0.000 | 0.614", "0.25 | 0.41 | 0.036 | 0.348", "0.50 | 0.81 | 0.143 | 0.156", "0.75 | 1.22 | 0.316 | 0.039", "1.00 | 1.62 | 0.549 | 0.000", "1.47 | 2.39 | (1.080) | 0.143", "1.97 | 3.20 | – | 0.603", "2.47 | 4.01 | – | 1.401", "3.00 | 4.87 | – | 2.601"]}, "host_crystal": {"primitive_cell_Å": ["3.1071 0.0000 0.0000", "-1.5536 2.6908 0.0000", "0.0000 0.0000 4.9789"], "supercell_matrix": [[-4, 0, 0], [1, -2, 2], [2, 5, 0]], "nearest_image_Å": 12.4, "means_over_directions_in_r²SCAN": {"optical_permittivity": 4.24, "static_permittivity": 8.23, "mean_longitudinal_optical_phonon_meV": 113}, "masses_of_one_band_and_valley_in_HSE06": {"electron": {"density_of_states": 0.3, "harmonic_mean": 0.3}, "hole": {"density_of_states": 1.6, "harmonic_mean": 0.64}}}, "notes_on_the_results": {"notes_with_values_in_HSE06_unless_they_name_another_method": ["This Ca_Al–Mg_Al(-2) lies 0.03 eV above the lowest that was found at that charge. The level between the two charges' lowest states is at 1.90 eV from the valence band's edge.", "In the search for starts this pair at -2 lay above its separated parts at every Fermi level, so there it isn't bound, and would last only while they can't move."]}, "run_times": ["HSE06 relaxation and search for lower electronic states in our DFT code, 3 runs (160 atoms): 19 to 21 s each on one H100.", "HSE06 in our DFT code: both charges' relaxations, the points of both curves, and the searches for lower electronic states (160 atoms): 115 s on one H100.", "HSE06 relaxation of the perfect supercell, and band edges in the primitive cell, in our DFT code (160 atoms): 16 s on one H200.", "HSE06 electron–phonon couplings with the band edges in our DFT code (160 atoms): 88 s on one H100.", "DD-r²SCAN in our DFT code: both charges' relaxations, the points of both curves, and the searches for lower electronic states (160 atoms): 152 s on one H100.", "DD-r²SCAN relaxation of the perfect supercell, and band edges in the primitive cell, in our DFT code (160 atoms): 17 s on one H200.", "HISS in our DFT code: both charges' relaxations, the points of both curves, and the searches for lower electronic states (160 atoms): 176 s on one H100.", "HISS relaxation of the perfect supercell, and band edges in the primitive cell, in our DFT code (160 atoms): 34 s on one H200.", "r²SCAN in our DFT code: both charges' relaxations, the points of both curves, and the searches for lower electronic states (160 atoms): 526 s on 32 vCPUs (AMD EPYC 9755).", "r²SCAN relaxation of the perfect supercell, and band edges in the primitive cell, in our DFT code (160 atoms): 12 s on one H200."]}